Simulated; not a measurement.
{"material": "amorphous SiO₂/largely crystalline HfO₂ with an oxide layer of 50% Mg and 50% Th", "family": "dipole layers between amorphous silica and largely crystalline hafnia", "design": {"dopant": "Th", "codopant": "Mg", "share": 50}, "added_cations_1e14_per_cm2": {"Mg": 3.63, "Th": 3.63}, "method": "Learned potentials made this structure. NEP89 quenched the two films, and PET-MAD relaxed them, and then, with every mass set to 25 u, melted the middle of the stack at 5000 K, held it at 3200 K for 4.5 ps, cooled it to 1400 K in 9 ps and then to 100 K, and relaxed it. r²SCAN at 500 eV (PAW, Γ point, dipole correction) then relaxed it for up to 12 steps, towards 0.12 eV/Å. Atoms tagged 0 stayed where the potentials put them, and those tagged 2 moved as one body. The undoped stacks' and crystalline oxides' values were calculated beforehand in the DFT code, with the same PAW files. A threshold shift is the vacuum step of a blank, which is the same stack with a layer of HfO₂, less this stack's.", "check_against_measurements": "This method missed its check: for six elements, differences between mean shifts were 0.32 V off, where 0.25 was allowed and predicting no change gives 0.44. That supports a large change's direction, and not its size. The other quantities are unchecked. No measured shift was compared for Th.", "limits": "There is no silicon channel, gate metal or fixed charge, and the layer was put at the interface by hand. The potentials have no explicit long-range electrostatics. PET-MAD's energies favour large dipoles more than r²SCAN's do, so it probably exaggerates differences between layers. The slab's free faces can set its gap. The melt's height is fixed by an assumed volume for each oxide, which the added thickness mostly repeats.", "note": "This is one small glass. Its step scatters from glass to glass by 0.6 to 1.2 V, depending on the layer, so only the mean of many is a prediction. A state's shares are as the DFT code divides it among the atoms, and another division would give other shares.", "zero_of_the_shifts": "The blank only adds HfO₂ to HfO₂, which should shift nothing, yet its vacuum step lies 0.26 ± 0.05 V from that of the stack with no layer, for an unknown cause. So the zero of these shifts is unsure by about that much, and those from the blank were mostly more negative than the measured ones.", "threshold_shift_of_all_cells_V": {"mean": -0.279, "standard_error": 0.066, "cells": 128, "mean_from_the_stack_with_no_layer": -0.014}, "r2SCAN": {"vacuum_step_hafnia_less_silica_eV": -1.174, "slab_gap_eV": 4.561, "highest_filled_state_shares": {"O": 0.95, "Si": 0.01, "Hf": 0.01, "Mg": 0.01, "Th": 0.02}, "lowest_empty_state_shares": {"O": 0.4, "Si": 0.0, "Hf": 0.6, "Mg": 0.0, "Th": 0.0}, "threshold_shift_V": -0.829, "largest_force_left_eV_per_angstrom": 0.158, "dopants": {"Mg": {"effective_coordination_number": 4.94, "oxygen_bond_angstrom": 2.057, "share_of_its_oxygens_on_Si": 0.47, "share_of_its_oxygens_on_Hf": 0.71}, "Th": {"effective_coordination_number": 5.51, "oxygen_bond_angstrom": 2.34, "share_of_its_oxygens_on_Si": 0.8, "share_of_its_oxygens_on_Hf": 0.3}}, "Si_O_Si_bridges": 36, "oxygens_on_one_Si": 24, "O_O_bonds": 0}, "structure_from_the_learned_potentials": {"cell_angstrom": [10.5, 10.5, 30.0], "elements": "O O Si O Si Si Si O O O O Si O O O O O O O Si O Si O Si O Si Si O O Si O Si O O O O O Si O O Si O Si Si O O Si O O O O Si Si O O O Si O Si O O O O O O O O Si O Si Si O Hf O O Hf O Hf O O Hf O Hf O O O O O Hf Hf O O Hf O O O O Hf O O Hf O O O O O O O Hf Hf O O O O Hf O Hf O Hf Hf O O Hf Hf Hf O O Hf O O Hf O Hf O O O O Hf O Hf O O O O O O O Mg Mg O Mg O O O O Th Th Th Th Mg O O O O", "tags": "01110001101101101001010101101101101111000100010111111011000110001001110122111111122221211221121121211211112212212122222112221121222221112211212111111111111111111111", "positions_angstrom": [[1.367, 3.552, 9.452], [0.497, 5.354, 11.492], [6.808, 4.99, 9.979], [6.029, 6.141, 10.813], [2.68, 0.043, 7.657], [1.785, 3.06, 7.956], [7.221, 2.867, 6.34], [3.332, 1.35, 15.979], [0.686, 7.878, 11.899], [1.906, 1.447, 7.889], [6.56, 9.661, 12.033], [0.197, 0.085, 13.749], [5.672, 4.278, 9.044], [9.844, 1.371, 14.168], [4.493, 3.008, 12.797], [3.459, 10.0, 9.003], [3.061, 4.541, 14.297], [0.466, 3.497, 7.03], [2.461, 7.602, 8.982], [8.651, 5.244, 15.733], [6.526, 1.433, 5.939], [2.008, 0.407, 16.005], [8.234, 2.994, 7.693], [7.615, 10.177, 10.942], [9.153, 5.465, 6.963], [4.8, 6.677, 11.735], [8.336, 1.869, 14.509], [6.089, 9.77, 7.173], [5.322, 2.957, 15.653], [5.32, 8.77, 15.863], [8.081, 5.749, 9.281], [0.053, 9.199, 11.28], [9.949, 2.978, 11.222], [5.876, 3.805, 6.553], [9.039, 6.665, 12.76], [0.492, 10.488, 12.157], [5.515, 6.989, 13.173], [0.814, 3.835, 10.996], [10.291, 7.312, 8.276], [7.688, 7.738, 7.751], [4.943, 3.433, 7.864], [1.664, 6.514, 16.886], [8.811, 6.591, 8.084], [9.366, 3.856, 6.81], [3.839, 0.305, 6.509], [3.988, 7.957, 11.08], [5.399, 0.698, 6.906], [2.009, 3.377, 12.013], [7.983, 1.246, 11.09], [5.043, 9.417, 17.339], [9.928, 9.268, 14.341], [0.155, 6.514, 12.629], [8.383, 2.744, 11.613], [5.242, 8.067, 8.963], [7.439, 3.843, 10.912], [1.643, 0.348, 14.424], [3.756, 8.474, 9.535], [8.5, 3.417, 5.421], [6.584, 8.789, 8.341], [7.166, 0.755, 14.376], [3.746, 5.45, 11.955], [1.533, 9.385, 7.36], [3.312, 3.668, 7.654], [7.314, 9.8, 9.39], [4.476, 7.355, 15.952], [0.505, 9.265, 9.753], [5.182, 1.82, 8.096], [8.367, 0.148, 19.861], [8.914, 9.22, 11.385], [3.287, 4.081, 12.727], [1.046, 8.33, 8.539], [5.565, 1.903, 18.193], [8.436, 9.632, 23.045], [4.938, 0.567, 24.572], [4.995, 6.879, 20.737], [1.297, 0.013, 19.03], [1.546, 6.716, 20.477], [5.051, 5.405, 19.254], [1.306, 1.461, 20.496], [4.986, 9.37, 20.751], [10.091, 2.674, 20.435], [10.183, 5.5, 22.763], [1.431, 4.381, 23.049], [3.186, 0.244, 22.76], [3.184, 5.491, 22.754], [4.794, 1.513, 20.679], [10.186, 0.249, 22.752], [6.702, 4.026, 19.075], [1.612, 5.328, 18.626], [6.686, 6.967, 24.145], [1.434, 0.566, 24.573], [1.9, 3.864, 17.038], [4.839, 0.108, 18.987], [1.431, 3.008, 24.523], [3.334, 3.98, 19.082], [8.549, 4.126, 20.897], [4.931, 3.009, 24.527], [8.431, 5.31, 19.173], [3.183, 2.965, 22.567], [1.359, 9.314, 20.873], [6.378, 2.709, 20.522], [8.433, 5.82, 24.579], [0.869, 1.001, 17.028], [1.334, 3.978, 20.797], [3.374, 6.581, 18.796], [8.639, 9.412, 20.896], [10.184, 8.223, 22.566], [6.685, 8.221, 22.562], [6.712, 8.031, 20.402], [10.185, 6.97, 24.151], [4.935, 5.818, 24.568], [10.232, 6.234, 18.776], [10.186, 2.973, 22.565], [8.495, 6.923, 20.566], [3.186, 6.964, 24.142], [3.185, 8.217, 22.558], [10.186, 1.716, 24.147], [6.687, 0.248, 22.755], [6.686, 1.714, 24.15], [2.986, 2.615, 20.515], [9.753, 0.722, 19.22], [8.436, 0.566, 24.573], [1.435, 9.631, 23.044], [3.185, 1.714, 24.151], [10.36, 7.801, 20.347], [6.69, 6.641, 18.896], [8.434, 8.261, 24.518], [3.204, 7.924, 20.486], [4.934, 8.259, 24.516], [8.437, 3.008, 24.52], [4.934, 4.376, 23.048], [6.686, 5.496, 22.757], [8.435, 4.383, 23.05], [0.128, 8.839, 18.572], [3.084, 1.348, 18.705], [8.367, 2.384, 16.044], [1.437, 8.26, 24.517], [4.936, 9.63, 23.044], [4.956, 4.163, 20.964], [3.793, 2.907, 17.27], [1.437, 5.819, 24.574], [2.113, 9.35, 16.471], [6.68, 2.969, 22.569], [8.061, 1.555, 20.638], [3.06, 9.294, 18.984], [7.015, 10.004, 19.19], [4.856, 4.762, 17.239], [1.414, 5.045, 15.339], [3.237, 7.963, 17.349], [4.709, 9.726, 14.717], [6.842, 3.152, 17.114], [8.976, 6.848, 15.734], [7.344, 5.168, 14.751], [6.834, 8.379, 15.506], [8.073, 2.869, 13.214], [5.185, 5.384, 15.043], [5.028, 1.284, 14.129], [0.145, 8.024, 16.262], [7.658, 8.167, 13.491], [10.271, 2.847, 16.834], [0.843, 6.471, 14.091], [10.041, 4.423, 15.563], [10.011, 3.615, 18.708], [8.033, 4.858, 17.189]]}, "structure_after_r2SCAN": {"cell_angstrom": [10.5, 10.5, 30.0], "elements": "O O Si O Si Si Si O O O O Si O O O O O O O Si O Si O Si O Si Si O O Si O Si O O O O O Si O O Si O Si Si O O Si O O O O Si Si O O O Si O Si O O O O O O O O Si O Si Si O Hf O O Hf O Hf O O Hf O Hf O O O O O Hf Hf O O Hf O O O O Hf O O Hf O O O O O O O Hf Hf O O O O Hf O Hf O Hf Hf O O Hf Hf Hf O O Hf O O Hf O Hf O O O O Hf O Hf O O O O O O O Mg Mg O Mg O O O O Th Th Th Th Mg O O O O", "tags": "01110001101101101001010101101101101111000100010111111011000110001001110122111111122221211221121121211211112212212122222112221121222221112211212111111111111111111111", "positions_angstrom": [[1.367, 3.552, 9.452], [0.471, 5.355, 11.459], [6.821, 4.983, 9.974], [6.067, 6.197, 10.711], [2.68, 0.043, 7.657], [1.785, 3.06, 7.956], [7.221, 2.867, 6.34], [3.535, 1.099, 15.633], [0.64, 7.874, 11.86], [1.906, 1.447, 7.889], [6.494, 9.952, 11.98], [0.278, -0.032, 13.666], [5.672, 4.278, 9.044], [10.111, 1.347, 14.155], [4.554, 2.811, 12.591], [3.459, 10.0, 9.003], [3.317, 4.508, 14.12], [0.466, 3.497, 7.03], [2.461, 7.602, 8.982], [8.884, 5.017, 15.64], [6.526, 1.433, 5.939], [2.211, 0.188, 15.822], [8.234, 2.994, 7.693], [7.618, 10.277, 10.882], [9.153, 5.465, 6.963], [4.812, 6.618, 11.645], [8.53, 1.61, 14.47], [6.089, 9.77, 7.173], [5.551, 2.663, 15.428], [5.364, 8.442, 15.695], [8.081, 5.749, 9.281], [0.002, 9.19, 11.248], [9.97, 2.993, 11.278], [5.876, 3.805, 6.553], [9.009, 6.742, 12.784], [0.482, 10.492, 12.066], [5.549, 6.887, 13.066], [0.833, 3.837, 11.0], [10.291, 7.312, 8.276], [7.688, 7.738, 7.751], [4.943, 3.433, 7.864], [1.715, 6.268, 16.773], [8.811, 6.591, 8.084], [9.366, 3.856, 6.81], [3.839, 0.305, 6.509], [3.984, 7.937, 11.076], [5.399, 0.698, 6.906], [2.038, 3.369, 11.992], [8.066, 1.313, 10.854], [5.223, 9.167, 17.123], [9.883, 9.21, 14.198], [0.105, 6.512, 12.582], [8.405, 2.725, 11.579], [5.242, 8.067, 8.963], [7.442, 3.878, 10.986], [1.762, -0.121, 14.289], [3.756, 8.474, 9.535], [8.5, 3.417, 5.421], [6.584, 8.789, 8.341], [7.544, 0.327, 14.338], [3.839, 5.308, 11.709], [1.533, 9.385, 7.36], [3.312, 3.668, 7.654], [7.314, 9.8, 9.39], [4.321, 7.179, 15.701], [0.505, 9.265, 9.753], [5.182, 1.82, 8.096], [8.572, -0.114, 19.61], [8.856, 9.261, 11.372], [3.431, 3.972, 12.576], [1.046, 8.33, 8.539], [5.842, 1.662, 18.115], [8.633, 9.304, 22.799], [5.135, 0.24, 24.327], [5.193, 6.562, 20.556], [1.509, -0.3, 18.741], [1.726, 6.401, 20.242], [5.19, 5.112, 19.067], [1.54, 1.147, 20.218], [5.19, 9.062, 20.534], [10.346, 2.393, 20.175], [10.38, 5.172, 22.518], [1.628, 4.053, 22.803], [3.383, -0.084, 22.515], [3.381, 5.164, 22.509], [4.946, 1.162, 20.484], [10.383, -0.079, 22.507], [6.88, 3.809, 18.932], [1.665, 4.95, 18.454], [6.883, 6.64, 23.9], [1.631, 0.238, 24.328], [2.202, 3.622, 16.67], [5.036, -0.177, 18.78], [1.628, 2.68, 24.278], [3.488, 3.679, 18.82], [8.847, 3.852, 20.623], [5.128, 2.682, 24.282], [8.524, 5.142, 19.042], [3.38, 2.638, 22.321], [1.532, 8.998, 20.635], [6.524, 2.358, 20.23], [8.63, 5.492, 24.334], [1.069, 0.842, 16.779], [1.568, 3.674, 20.629], [3.568, 6.278, 18.601], [8.852, 9.158, 20.65], [10.381, 7.895, 22.321], [6.882, 7.893, 22.317], [6.873, 7.772, 20.176], [10.382, 6.642, 23.906], [5.132, 5.49, 24.323], [10.353, 5.932, 18.69], [10.383, 2.645, 22.32], [8.628, 6.693, 20.419], [3.383, 6.637, 23.896], [3.382, 7.89, 22.312], [10.384, 1.388, 23.901], [6.884, -0.079, 22.51], [6.883, 1.386, 23.905], [3.203, 2.312, 20.263], [9.954, 0.449, 18.947], [8.633, 0.239, 24.327], [1.632, 9.304, 22.799], [3.382, 1.387, 23.906], [10.543, 7.514, 20.124], [6.835, 6.4, 18.671], [8.632, 7.934, 24.273], [3.387, 7.59, 20.271], [5.131, 7.932, 24.271], [8.634, 2.68, 24.275], [5.132, 4.049, 22.802], [6.883, 5.168, 22.511], [8.632, 4.056, 22.805], [0.317, 8.543, 18.329], [3.321, 1.058, 18.382], [8.53, 2.148, 15.975], [1.634, 7.932, 24.272], [5.133, 9.303, 22.799], [5.084, 3.796, 20.721], [3.964, 2.667, 16.98], [1.634, 5.491, 24.329], [2.303, 9.211, 16.493], [6.877, 2.642, 22.324], [8.267, 1.299, 20.374], [3.277, 9.003, 18.831], [7.21, 9.739, 18.958], [5.138, 4.488, 17.036], [1.635, 4.904, 15.152], [3.281, 7.652, 17.244], [5.162, 9.462, 14.462], [6.999, 2.966, 16.959], [9.144, 6.622, 15.784], [7.583, 4.837, 14.679], [6.765, 7.671, 15.402], [8.031, 2.528, 13.167], [5.459, 5.308, 14.918], [5.347, 1.096, 13.845], [0.343, 7.829, 15.969], [7.602, 8.334, 13.457], [10.533, 2.613, 16.563], [0.897, 6.425, 14.001], [10.267, 4.22, 15.349], [10.642, 3.34, 18.457], [8.349, 4.532, 17.099]]}, "run_times": ["melt and quench of 2 cells with the learned potential PET-MAD, 64 runs (164 atoms): 2,047 to 6,307 s each on 4 vCPUs (AMD EPYC, Intel Xeon).", "r²SCAN relaxation, 128 runs (164 atoms): 174 to 1,179 s each on 16 vCPUs (AMD EPYC, Intel Xeon).", "HSE06 single point, 4 runs (164 atoms): 700 to 747 s each on 16 vCPUs (AMD EPYC)."]}